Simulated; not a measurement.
{"formula": "YRu3B2", "space_group": "P6/mmm", "property": "surface energy and work function", "of": {"face": "(1 0 -1 0)", "terminations": ["YRu, with B at 1.58 Å beneath it as cut", "B, with 2 Ru at 0.79 Å beneath it as cut"]}, "method": {"name": "r²SCAN on a slab", "program": "dft", "known_error": "In our r²SCAN tests, work functions were 0.2 eV too low on average and up to 0.7 (37 faces of 16 crystals), and five elements' mean surface energies within 21% of measurement; compounds' are untested."}, "notes": ["The surface stress is rough: in our test on one face of a metal, it went from 0.8 to 1.9 N/m with the mesh and the thickness.", "The cut breaks 24.2 Y–Ru (3.13 Å), 18.1 Y–B (3.16 Å), 12.1 Ru–B (2.19 Å) and 12.1 Ru–Ru (2.74 Å) bonds per nm², for the two new faces together.", "The slab's two sides differ, so its energy and stress are their means, and any pair of numbers is in the order of the terminations.", "The slab is bare and stoichiometric. A learned potential (PET-OMat) chose its cut and starting positions, from which r²SCAN relaxed it, with its middle held. A reconstruction may have been missed, and no other thickness was tried."], "caution": "Some of these results are doubtful; see the notes after them.", "structure": {"cell": {"a": 5.476, "c": 3.019}, "sites": [["Y", "1a", 0, 0, 0], ["Ru", "3g", 0.5, 0, 0.5], ["B", "2c", "1/3", "2/3", 0]], "relaxed_in": "r²SCAN", "starting_structure": "a measured one from the Crystallography Open Database", "slab": {"atoms": 18, "thickness_A": 14.2, "surface_cell": {"a": 3.02, "b": 5.48, "gamma": 90.0}}}, "values": {"mean_surface_energy_J_per_m2": 2.35, "work_function_eV": [3.85, 5.25], "mean_tensile_surface_stress_averaged_over_directions_N_per_m": 0.8, "outer_atoms_move_out_from_slab_middle_A": [{"Y": -0.38, "Ru": 0.06}, {"B": -0.5}]}, "ground_state": {"method": "r²SCAN", "program": "dft", "energy_above_hull_meV_per_atom": 9, "magnetic_order": "none"}, "notes_on_the_results": {"notes": ["The final run, on a finer mesh than the relaxation's, leaves forces of up to 0.17 eV/Å, so the moves are rough."]}, "run_times": {"this_property": ["The learned potential PET-OMat, first guess at the structure, which DFT may not use (6 atoms): 7 s on 4 vCPUs (Intel Xeon).", "The learned potential PET-OMat, screening and relaxations of candidate slabs, 3 runs (at most 112 atoms): from 36 s (1 face) to 3.4 min (11 faces) on 16 vCPUs, summing to 4.8 min.", "r²SCAN relaxation in a fixed cell, 5 runs (cell with vacuum): from 11 s (30 atoms, 49 k-points, 5 steps) to 98 s (60 atoms, 28 k-points, 6 steps) on 16 vCPUs, summing to 4.8 min.", "r²SCAN single point, 6 runs: from 20 s (30 atoms, 100 k-points, cell with vacuum) to 88 s (60 atoms, 60 k-points, cell with vacuum) on 16 vCPUs, summing to 3.9 min.", "r²SCAN single point, 3 runs (6 atoms): from 20 s (2,200 k-points) to 47 s (2,520 k-points) on 4 vCPUs (Intel Xeon), summing to 98 s.", "Together these used 3.7 vCPU-hours.", "These runs were for 5 cuts of its faces together."]}}